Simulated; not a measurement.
{"formula": "WPt6Ag", "space_group": "P4/mmm", "property": "electric field gradients and quadrupole couplings", "method": {"name": "r²SCAN", "program": "dft", "known_error": "These runs use's own PAW data, which differ from the ground state's."}, "notes": ["The gradients are for atoms at rest. Vzz is the tensor's principal value of largest size. A site's number counts its element's sites in the structure's order.", "Spin–orbit coupling is left out, which can move the gradients at and beside W and Pt. In our tests it moved some heavy elements' by next to nothing, and Bi's in Bi₂Se₃ by over half."], "caution": "Some of these results are doubtful; see the notes after them.", "structure": {"cell": {"a": 3.98, "c": 7.797}, "sites": [["W", "1a", 0, 0, 0], ["Pt", "1c", 0.5, 0.5, 0], ["Pt", "1d", 0.5, 0.5, 0.5], ["Pt", "4i", 0, 0.5, 0.2388], ["Ag", "1b", 0, 0, 0.5]], "relaxed_in": "r²SCAN", "starting_structure": "a calculated one from the Alexandria database"}, "values": {"sites": {"W": {"Vzz_1e21_V_per_m2": 0.61, "asymmetry": 0.0}, "Pt1": {"Vzz_1e21_V_per_m2": -6.84, "asymmetry": 0.0, "Vzz_axis": "along c"}, "Pt2": {"Vzz_1e21_V_per_m2": 3.3, "asymmetry": 0.0, "Vzz_axis": "along c"}, "Pt3": {"Vzz_1e21_V_per_m2": -7.22, "asymmetry": 0.57, "Vzz_axis": "at right angles to c"}, "Ag": {"Vzz_1e21_V_per_m2": 4.11, "asymmetry": 0.0}}}, "ground_state": {"method": "r²SCAN", "program": "dft", "energy_above_hull_meV_per_atom": 13, "magnetic_order": "none"}, "notes_on_the_results": {"notes": ["By Löwdin's projections in the DFT code, Pt1's d orbitals hold 8.91 electrons, and dxy + dx²−y² − (dxz + dyz)/2 − dz² is −0.08, with z along the axis of Vzz; Pt2's d orbitals hold 9.08 electrons, and dxy + dx²−y² − (dxz + dyz)/2 − dz² is +0.13, with z along the axis of Vzz; Pt3's d orbitals hold 8.94 electrons, and dxy + dx²−y² − (dxz + dyz)/2 − dz² is −0.02, with z along the axis of Vzz. These counts move charge from anions to cations, so they compare only between sites with like neighbours, and to about 0.03 electron. A positive imbalance makes Vzz more positive, but uneven p orbitals, which aren't counted, often outweigh it.", "The gradient at Pt1, Pt2 and Pt3 is what is left of large parts that cancel.", "At W and Ag, a coarser mesh of k-points may change the gradient by up to a quarter, or by 0.04 × 10²¹ V/m² where it is small.", "We haven't compared a gradient at W, Pt1, Pt2 and Pt3 with measurement, so the known error doesn't cover it."]}, "run_times": {"this_property": ["r²SCAN single point with electric field gradients (8 atoms, 3,150 k-points): 54 s on 4 vCPUs (Intel Xeon).", "r²SCAN single point with electric field gradients on a coarser k-mesh as a check (8 atoms, 1,536 k-points): 55 s on 4 vCPUs (Intel Xeon).", "r²SCAN single point (8 atoms, 810 k-points): 27 s on 4 vCPUs (AMD EPYC).", "Together these used 9.1 vCPU-minutes."]}}